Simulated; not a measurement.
{"formula": "Li2H4TeO6", "space_group": "C2/c", "property": "spin–orbit splittings at the band edges", "method": {"name": "r²SCAN with spin–orbit coupling", "program": "dft", "known_error": "In our tests on 11 semiconductors with no atom heavier than tellurium, r²SCAN's split-off energies were typically 5% under the measured ones (in Carrier and Wei, arXiv:cond-mat/0403409), while its gaps are usually too narrow, and its spin splittings have had only one test against measurement (Sakano et al., arXiv:1205.3005)."}, "notes": ["The bands, and so the gap, were made self-consistent with spin–orbit coupling, with no atom moved.", "The crystal has an inversion, which with time reversal keeps every level twofold, so no band's spins are split.", "Coordinates of k are in the reciprocal axes of the conventional cell.", "The remaining notes are on the crystal's structure and ground state.", "The gap in r²SCAN+rVV10 is typically 20 to 30% too narrow, by our tests."], "values": {"r²SCAN_gap_without_the_coupling_eV": 3.9, "r²SCAN_gap_with_the_coupling_eV": 3.9, "valence_top_at": "near k = (0.17, 1, 0.25)", "conduction_bottom_at": "Γ", "valence_spin_splitting_meV": 0, "valence_spin_splitting_coefficient_α_eV_Å": 0, "conduction_spin_splitting_meV": 0, "conduction_spin_splitting_coefficient_α_eV_Å": 0}, "structure": {"cell": {"a": 5.279, "b": 9.152, "c": 8.888, "beta": 94.55}, "sites": [["Li", "4e", 0, 0.1358, 0.25], ["Li", "4e", 0, 0.7937, 0.25], ["H", "8f", 0.0625, 0.3255, 0.0259], ["H", "8f", 0.2074, 0.0615, 0.5248], ["Te", "4e", 0, 0.4744, 0.25], ["O", "8f", 0.1316, 0.312, 0.132], ["O", "8f", 0.1404, 0.3843, 0.6297], ["O", "8f", 0.1722, 0.041, 0.6313]], "relaxed_in": "r²SCAN+rVV10", "starting_structure": "a guess, made by putting other elements into another crystal's structure, and relaxing or resizing it with learned potentials"}, "ground_state": {"method": "r²SCAN+rVV10", "program": "dft", "energy_above_hull_meV_per_atom": 0, "magnetic_order": "none"}, "notes_on_the_results": {"notes": ["Without the coupling, neither edge is a threefold level that lies clear of the other bands, so no split-off energy is given."]}, "run_times": {"this_property": ["r²SCAN single point (26 atoms, 48 k-points): 13 s on 4 vCPUs (Intel Xeon).", "r²SCAN single point (26 atoms, 180 k-points): 10 s on 16 vCPUs (Intel Xeon).", "r²SCAN single point with band energies, 2 runs (26 atoms, 48 k-points): 7 s (bands at 115 k-points) and 7 s (bands at 37 k-points) on 16 vCPUs.", "r²SCAN single point with band energies (26 atoms, 48 k-points, bands at 17 k-points): 17 s on 4 vCPUs (Intel Xeon).", "r²SCAN+SOC single point with band energies (26 atoms, 48 k-points, with a search for the band edges over many further k-points): 19 s on 16 vCPUs (Intel Xeon).", "Together these used 13 vCPU-minutes."]}}